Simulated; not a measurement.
{"formula": "Sc2CoCuC", "space_group": "P4/mmm", "property": "Bader charges", "method": {"name": "r²SCAN, with Bader's analysis of the density", "program": "our DFT code", "known_error": "In our tests on over 100 crystals, our DFT code's and VASP's mean charges of an element differed by 0.01 e in the median, and by about 0.3 e at most, in perchlorates, where our DFT code's match a calculation with all the electrons."}, "notes": ["A Bader charge is not an oxidation state: in a salt it's usually smaller, and in an alloy it also counts how the atoms share the space.", "Our own script averages the atoms' charges, and gives any maximum of the density on a bond between two like atoms of a non-metal or metalloid to those atoms.", "Electrons between the atoms, as in an electride, count as an atom's unless the density has a maximum there.", "The remaining notes are on the crystal's structure and ground state.", "r²SCAN puts the magnetic metals Cr, Fe and Co too low in energy beside many of their compounds, so one that has been made can seem unstable, most of all where that element is among its competing phases."], "caution": "The crystal's structure or ground state is in some doubt; see the notes after the results.", "values": {"mean_charges_e": {"Sc": 1.62, "Co": -0.27, "Cu": -1.25, "C": -1.72}, "mean_basin_volumes_Å3": {"Sc": 10.9, "Co": 16.0, "Cu": 23.0, "C": 12.4}}, "structure": {"cell": {"a": 4.539, "c": 3.552}, "sites": [["Sc", "2e", 0, 0.5, 0.5], ["Co", "1a", 0, 0, 0], ["Cu", "1c", 0.5, 0.5, 0], ["C", "1b", 0, 0, 0.5]], "relaxed_in": "r²SCAN", "starting_structure": "a calculated one from the Open Quantum Materials Database"}, "ground_state": {"method": "r²SCAN", "program": "our DFT code", "energy_above_hull_meV_per_atom": 55, "magnetic_order": "antiferromagnetic"}, "notes_on_the_results": {"notes": ["The remaining notes are on the crystal's structure and ground state.", "DFT often gives a metal weak moments that the real one lacks, so this one's may not be real."]}, "run_times": {"this_property": ["Our DFT code, r²SCAN single point with Bader charges (10 atoms, 648 k-points, spin-polarised): 30 s on 16 vCPUs (AMD EPYC)."]}}